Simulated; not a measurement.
{"formula": "Ba3Bi2(PO4)4", "space_group": "C2/c", "property": "point defect", "of": {"defect": "K on Ba's site", "site": ["Ba", "8f", 0.2166, 0.0622, 0.7744]}, "method": {"name": "r²SCAN supercell at one k-point, searched from several starting structures in PBEsol, corrected for its size, and set against HSE06's band edges", "program": "VASP 6.6.1, with our DFT code for the band edges and the permittivity, and pydefect 0.10.1 for the correction", "known_error": "Twenty-four acceptors' levels were 0.26 eV from measured ones on average, and mostly too deep, and localised holes were up to 0.8 eV too deep; formation energies were 0.5 eV off for Schottky and Frenkel pairs, nearly all in halides, and a like calculation of neutral oxygen vacancies was 0.8 eV off."}, "notes": ["Only the nearest neighbours are listed, so longer bonds may be left out. In such a compound of Bi, HSE06's gap may be too wide as well as too narrow, and the levels' depths err with it. The edges' error also passes into the formation energies of charged states, and of those with a shallow or localised carrier.", "The remaining notes are on the crystal's structure and ground state.", "With spin–orbit coupling a gap in r²SCAN is usually too narrow, so it needn't be nearer the real one than the gap without."], "caution": "Some of these results are doubtful; see the notes after them.", "structure": {"cell": {"a": 20.474, "b": 8.804, "c": 8.739, "beta": 109.99}, "sites": [["Ba", "4e", 0, 0.0548, 0.25], ["Ba", "8f", 0.2166, 0.0622, 0.7744], ["Bi", "8f", 0.0812, 0.4418, 0.6843], ["P", "8f", 0.1112, 0.2127, 0.9876], ["P", "8f", 0.1447, 0.3061, 0.4508], ["O", "8f", 0.0651, 0.319, 0.4031], ["O", "8f", 0.0737, 0.0889, 0.0467], ["O", "8f", 0.0795, 0.3736, -0.0034], ["O", "8f", 0.0949, 0.1934, 0.7987], ["O", "8f", 0.1695, 0.4263, 0.3517], ["O", "8f", 0.1733, 0.358, 0.6347], ["O", "8f", 0.1708, 0.1485, 0.4386], ["O", "8f", 0.1896, 0.2079, 0.0731]], "relaxed_in": "r²SCAN", "starting_structure": "a measured one from the Crystallography Open Database"}, "values": {"host_band_gap_eV": 5.54, "stable_charges": [0, -1], "further_charges_may_be_stable": true, "transition_levels": [{"charges": "0/-1", "above_valence_band_eV": 1.53, "below_conduction_band_eV": 4.0, "kind": "hole localised at the defect"}], "formation_energy_with_fermi_level_at_valence_band_top_eV": {"0": 1.35, "-1": 2.88}, "formation_energy_with_fermi_level_in_mid_gap_eV": 0.11, "growth_for_these_energies": {"favours_the_defect": "most", "chemical_potentials_from_elements_at_0_K_eV": {"K": -3.31, "Ba": -6.95}, "in_equilibrium_with": ["O₂ gas at 1000 K and 1 bar", "solid Ba₂P₂O₇ from the Materials Project", "solid K₃Bi₂(PO₄)₃ from the Materials Project", "solid K₃Bi₅(PO₄)₆ from the Materials Project"]}, "unpaired_electrons": {"0": 1, "-1": 0}, "capture_of_a_carrier": {"charge_before": 0, "captures": "electron", "zero_phonon_line_eV": 4.0, "relaxation_energy_eV": 1.34, "mean_phonon_energy_meV": 71, "huang_rhys_factor": null, "classical_barrier_to_nonradiative_capture_eV": 1.33, "emission_peak_if_radiative_eV": 2.67, "emission_width_at_300_K_eV": 0.77}}, "ground_state": {"method": "r²SCAN", "program": "our DFT code", "energy_above_hull_meV_per_atom": 0, "magnetic_order": "none"}, "notes_on_the_results": {"notes": ["Charges from +1 to −1 were calculated, in a supercell of 100 atoms whose images lie 11.1 Å apart. There, at one mean-value k-point, away from Γ, VASP relaxed ten defect structures with PBEsol, and then, with r²SCAN, the best at each charge that the defect held. A relaxation stops, often at its first step in the second functional, once it is predicted to gain under 4 meV more in the first or 8 meV in the second, and that gain is counted. One that runs out of steps may have up to 50 meV left. The size correction (after Kumagai and Oba) uses a static permittivity of 9 to 26 by axis. Of two sites it is on the one that is lowest at a charge of −1, by 0.09 eV in PBEsol. Its other charges were started only there, and on another site its levels may differ.", "Aligned by the mean electrostatic potential, HSE06's valence-band top lies 0.80 eV below r²SCAN's, and its conduction-band bottom 0.26 eV above r²SCAN's, whose gap is 4.48 eV with the supercell's settings. These values leave out spin–orbit coupling, which narrows the ground state's gap by 0.78 eV. Unless it is said below, a deep level stays put while those edges move, so its depth changes by that edge's shift.", "At the level (0/−1) the hole is localised on a pair of O that were 2.55 Å apart. Its energy is taken from the orbital that it empties, in the distorted cell with that orbital filled, since r²SCAN would spread it out, and moves with the valence-band top from r²SCAN to HSE06. It isn't known whether the defect can turn positive, since no starting structure put a second hole into the first one's distortion.", "At a charge of −1, it has 10 O at 2.75 to 3.30 Å, where Ba had 10 O at 2.70 to 3.21 Å. At a charge of 0 the defect has the localised hole. It is shared by two O, which close from 2.55 to 2.36 Å and hold 58% and 33% of its orbital.", "At a charge of 0 the defect can capture an electron from the conduction-band bottom, which frees 4.00 eV. The atoms then move, by 4.5 amu^½ Å in mass-weighted distance, and give 1.34 eV to phonons, so the emission peaks at 2.67 eV. Of that relaxation, 0.36 eV is the correction for the cell's size, mostly for the ions' polarisation beyond it. The motion and its forces are only those within the cell. By the forces that set off that motion, the phonons' mean energy is 71 meV, and so the Huang–Rhys factor is 19. That makes the band 0.72 eV wide at half its height in the cold, and 0.77 eV at 300 K. The two states' parabolas cross 1.3 eV up, which is the classical barrier to capture without light. Any error in HSE06's gap passes into these energies. Stiff modes rule the phonons' mean energy, and far softer ones the atoms' motion, so that Huang–Rhys factor can't be trusted. The electron is taken from its band's edge, though by this method it first traps itself in this crystal, by 1.32 eV, which would lower the zero-phonon line by as much. In our tests in GaN, this method's emission peaks were 0.15 to 0.9 eV too low.", "By this method a hole also traps itself in the perfect crystal, by 1.18 eV, so no more than the rest of its depth binds it to the defect.", "With the Fermi level at the valence-band top, the formation energy is 3.23 eV at a charge of +1. By these runs that charge is never stable, and in a larger cell the defect may not keep it.", "O₂ is taken as no richer than at 1000 K and 1 bar, and all else is at 0 K. With the Fermi level less than 2.66 eV below the conduction-band bottom its energy is below zero, so it would form until it had pushed the Fermi level back.", "The remaining notes are on the crystal's structure and ground state.", "The ground state's band edges weren't searched for again with spin–orbit coupling, so its gap with that may be too wide.", "Without spin–orbit coupling, a wide gap in r²SCAN of an oxide of Bi is typically within about 10% of the measured edge of absorption."]}, "run_times": {"this_property": ["Our DFT code, r²SCAN single point (50 atoms, 16 k-points): 9 s on 16 vCPUs (AMD EPYC).", "Our DFT code, HSE06 single point with band energies (50 atoms, 9 k-points, bands at 2 k-points): 3.1 min on 16 vCPUs (AMD EPYC).", "Our DFT code, r²SCAN single point with band energies (50 atoms, 32 k-points, bands at 4 k-points): 10 s on 16 vCPUs (AMD EPYC).", "Our DFT code, r²SCAN DFPT Γ-point phonons, permittivity and Born charges with their ground state (50 atoms, 16 k-points, further k-points of its own for the field's response): 2.1 min on 16 vCPUs (AMD EPYC).", "pydefect, finite-size charge corrections, 19 runs: 2 to 4 s each on 4 vCPUs, summing to 47 s.", "Its runs, timed or not, include those on the perfect crystal, and any on an element, but not those behind its hull of competing phases."]}}